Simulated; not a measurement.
{"formula": "MgBeO2", "space_group": "Pna2_1", "property": "point defect", "of": {"defect": "O vacancy", "site": ["O", "4a", 0.1083, 0.1504, 0.4261]}, "method": {"name": "HSE06 supercell at one k-point, with the atoms held where r²SCAN left them after a search in PBEsol, and corrected for its size", "program": "VASP 6.6.1, with our DFT code for the band gap and the permittivities, and pydefect 0.10.1 for the correction", "known_error": "Seven anion vacancies' levels were 0.5 eV from measured ones on average."}, "notes": ["The remaining notes are on the crystal's structure and ground state.", "The gap in r²SCAN is typically 20 to 30% too narrow, by our tests."], "caution": "Some of these results are doubtful; see the notes after them.", "structure": {"cell": {"a": 5.135, "b": 6.017, "c": 4.679}, "sites": [["Mg", "4a", 0.099, 0.1213, 0], ["Be", "4a", 0.0703, 0.6247, 0.0152], ["O", "4a", 0.0468, 0.5982, 0.3634], ["O", "4a", 0.1083, 0.1504, 0.4261]], "relaxed_in": "r²SCAN", "starting_structure": "a calculated one from the Alexandria database"}, "values": {"host_band_gap_eV": 6.55, "stable_charges": [2, 1, 0], "further_charges_may_be_stable": true, "transition_levels": [{"charges": "+2/+1", "above_valence_band_eV": 3.24, "below_conduction_band_eV": 3.31}, {"charges": "+1/0", "above_valence_band_eV": 4.02, "below_conduction_band_eV": 2.53}]}, "ground_state": {"method": "r²SCAN", "program": "our DFT code", "energy_above_hull_meV_per_atom": 103, "magnetic_order": "none"}, "notes_on_the_results": {"notes": ["Charges from +2 to 0 were calculated, in a supercell of 128 atoms whose images lie 11.1 Å apart. There, at one mean-value k-point, away from Γ, VASP relaxed seven defect structures with PBEsol, and then, with r²SCAN, the best at each charge that the defect held. A relaxation stops, often at its first step in the second functional, once it is predicted to gain under 4 meV more in the first or 8 meV in the second, and that gain is counted. One that runs out of steps may have up to 50 meV left. The size correction (after Kumagai and Oba) uses a static permittivity of 6.5 to 7.8 by axis. Of two sites it is on the one that is lowest at a charge of +2, by 0.07 eV in PBEsol. Its other charges were started only there, and on another site its levels may differ.", "VASP then ran HSE06 on three of the defect's structures and on the perfect cell, with the atoms held. Those are the states that were stable in r²SCAN or might become so, and the hybrid hasn't tested any other charge. The valence-band top is the perfect cell's highest level, moved by r²SCAN's step from its k-point to the true top, and the gap of 6.6 eV is HSE06's by our DFT code.", "As the Fermi level rises through the gap, the defect's charge goes from +2 to +1, then 0. (+2/+1) lies 3.24 eV above the valence-band top and 3.31 eV below the conduction-band bottom. (+1/0) lies 4.02 eV above the valence-band top and 2.53 eV below the conduction-band bottom. No negative state was found to be stable in the gap.", "Counting from the valence-band top, the study from r²SCAN's energies, in the same gap, has (+2/+1) at 3.25 eV; (+1/0) at 4.13 eV.", "At a charge of +2, its 2 nearest Be (at first 1.70 Å away) move about 0.45 Å outwards, and its 2 nearest Mg (at first 1.99 Å away) move by 0.3 to 0.6 Å outwards. At a charge of +1, with one unpaired electron and 40% of the atoms' spin on two Mg, one Be and one O, its 2 nearest Be (at first 1.70 Å away) move about 0.3 Å outwards, and its 2 nearest Mg (at first 1.99 Å away) move by up to 0.2 Å outwards. At a charge of 0, its 2 nearest Be (at first 1.70 Å away) move about 0.1 Å outwards, and its 2 nearest Mg (at first 1.99 Å away) move about 0.1 Å inwards.", "No run was made at a negative charge, since the search stops where PBEsol shows no level of the defect's own for more electrons, so such a state isn't ruled out.", "HSE06 often makes so wide a gap too narrow, by a few tenths of an eV or, in the widest, by over 2 eV, so levels may lie further from one edge or both than is given, and one just inside the true gap may be missed."]}, "run_times": {"this_property": ["Our DFT code, r²SCAN single point (16 atoms, 72 k-points): 13 s on 4 vCPUs (Intel Xeon).", "Our DFT code, HSE06 single point with band energies (16 atoms, 36 k-points, bands at 1 k-point): 20 s on 16 vCPUs (Intel Xeon).", "Our DFT code, r²SCAN single point with band energies (16 atoms, 180 k-points, bands at 4 k-points): 17 s on 4 vCPUs (Intel Xeon).", "Our DFT code, r²SCAN DFPT Γ-point phonons, permittivity and Born charges with their ground state (16 atoms, 72 k-points, further k-points of its own for the field's response): 23 s on 16 vCPUs (AMD EPYC).", "pydefect, finite-size charge corrections, 9 runs: 2 to 3 s each on 4 vCPUs, summing to 21 s.", "Its runs, timed or not, include those on the perfect crystal, and the semilocal search for the defect's structures."]}}